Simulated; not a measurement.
{"formula": "LaHfO2N", "space_group": "I2_12_12_1", "property": "large polarons", "method": {"name": "r²SCAN, by Fröhlich's model and Feynman's solution of it, from the band masses, the Born charges and the vibrations at Γ", "program": "dft", "known_error": "In our tests on six simple semiconductors and halides, the electrons' coupling lay within 20% of the value that follows from measurements in five (listed by Devreese, arXiv:cond-mat/0004497) and was half of it in CuCl (whose measured phonon we took from memory), and holes, edges of d or f bands and compounds of Pb, Bi or Po weren't tested."}, "notes": ["Spin–orbit coupling is left out. Where an edge is made of the levels of Hf, other than s levels, it can change that carrier's mass severalfold, and the other values change with the mass.", "Masses are in electron masses, at the polar phonons' energy from each band edge, and α is the Fröhlich coupling. The model leaves out short-range forces, which can trap a carrier whatever its α.", "Here k is in the reciprocal vectors of the cell that is given.", "The remaining notes are on the crystal's structure and ground state.", "The gap in r²SCAN is typically 20 to 30% too narrow, by our tests."], "structure": {"cell": {"a": 5.856, "b": 5.864, "c": 8.102}, "sites": [["La", "4a", 0.2302, 0, 0.25], ["Hf", "4b", 0.25, 0.5156, 0], ["O", "4a", 0.6464, 0, 0.25], ["O", "4c", 0, 0.25, 0.055], ["N", "4c", 0, 0.25, 0.4389]], "relaxed_in": "r²SCAN", "starting_structure": "a guess, made by putting other elements into another crystal's structure, and relaxing or resizing it with learned potentials"}, "values": {"electron_frohlich_coupling": 1.89, "electron_polaron_binding_meV": 132, "electron_polaron_mass_m_e": 1.1, "hole_frohlich_coupling": 2.62, "hole_polaron_binding_meV": 183, "hole_polaron_mass_m_e": 2.4, "mean_longitudinal_polar_phonon_meV": 68}, "ground_state": {"method": "r²SCAN", "program": "dft", "energy_above_hull_meV_per_atom": 4, "magnetic_order": "none"}, "notes_on_the_results": {"notes": ["ε∞ is 5.81 and ε₀ is 43.1, and 1/ε∞ − 1/ε₀, as a mean over directions, is 0.149. The longitudinal polar modes that screen most lie between 48 and 94 meV.", "Electrons, at Γ: the conductivity mass is 0.69, and α uses ⟨√m⟩² = 0.78. Summed over the polar modes, α is 1.89, and with a mean phonon of 68 meV the length √(ħ/2mω) is 8.5 Å. The polaron is bound by 132 meV, and its mass is 1.1. With the band's anisotropy, the coupling is taken to add to the polaron's mass as α = 2.22 would in a round band. By direction and band, the masses run from about 0.39 to 2.3 or more, so one mass stands for them only roughly.", "Holes, at the zone-boundary point k = (0, 0, 1): the conductivity mass is 1.3, and α uses ⟨√m⟩² = 1.5. Summed over the polar modes, α is 2.62, and with a mean phonon of 67 meV the length √(ħ/2mω) is 6.2 Å. The polaron is bound by 183 meV, and its mass is 2.4. With the band's anisotropy, the coupling is taken to add to the polaron's mass as α = 3.09 would in a round band. By direction and band, the masses run from about 0.69 to 4.9 or more, so one mass stands for them only roughly."]}, "run_times": {"this_property": ["r²SCAN DFPT Γ-point phonons, permittivity and Born charges with their ground state (10 atoms, 4×4×4 k-mesh, further k-points of its own for the field's response): 39 s on 16 vCPUs (Intel Xeon).", "r²SCAN single point with band energies, 2 runs (10 atoms, 4×4×4 k-mesh, bands at 56 k-points): 14 to 15 s each on 4 vCPUs (AMD EPYC).", "Together these used 12 vCPU-minutes."]}}